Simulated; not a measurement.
{"series": "CH3C(CH3)O* + O* → CH3C(CH2)O* + OH*, on the clean faces of conductors", "what_changes": "the face", "about": "These values are gathered from the members' own records, and the series may have further members that aren't given here. A pair of members is compared in the methods that have both. The methods disagree on it if two put it in opposite orders, each by more than any stated margin, and it's otherwise too close to tell if one is within that margin. Signs are counted likewise. A percentage is null where the mean size is within the margin. Agreement between methods doesn't show that they're right.", "quantities": [{"quantity": "the reaction's energy, in eV", "methods_and_checks": ["Plane-wave PAW DFT. rev-vdW-DF2 made the structures and vibrations, from starts that learned potentials proposed, and r²SCAN+rVV10, optB88-vdW and RPBE are single points on those structures. optB88-vdW is close kin to rev-vdW-DF2, so their agreement shows little, and RPBE has no dispersion, so it binds large fragments too weakly. A star marks what is adsorbed. Each fragment is alone in its cell on a clean face, where a film that grows is crowded and rough. Energies are electronic, with no zero-point energy unless they say so. Against 9 binding energies of H, O and small molecules on Ru, Rh and Ir, derived from measurements, the mean absolute error was 0.33 eV (29% of the mean size) in rev-vdW-DF2, 0.49 (43%) in r²SCAN+rVV10, 0.33 (29%) in optB88-vdW and 0.29 (25%) in RPBE. In rev-vdW-DF2, all of them were too strong. RPBE's error is mostly that of NH₃ and two alkanes, which it binds too weakly or not at all. In rev-vdW-DF2, 7 differences between them of over 0.2 eV (0.61 on average) were 25% off, and 100% had the right sign. So rev-vdW-DF2 missed our pass mark (0.2 eV and 25%, with differences under 50% off and 85% right in sign). Trends between faces are barely tested. No measured case had a halogen, a precursor or a large ligand, or was on Mo or a compound."], "members": [{"member": "Cu(111)", "rev-vdW-DF2": -0.28, "r²SCAN+rVV10": -0.54, "optB88-vdW": -0.22, "RPBE": 0.26}, {"member": "Mo(110)", "rev-vdW-DF2": 0.45, "r²SCAN+rVV10": 0.44, "optB88-vdW": 0.55, "RPBE": 0.55}, {"member": "Ru(0001)", "rev-vdW-DF2": 0.11, "r²SCAN+rVV10": 0.06, "optB88-vdW": 0.21, "RPBE": 0.18}, {"member": "W(110)", "rev-vdW-DF2": 0.56, "r²SCAN+rVV10": 0.53, "optB88-vdW": 0.67, "RPBE": 0.64}], "agreement": {"margin": 0.05, "all methods but RPBE": {"on_each_member's_sign": {"agree": 4, "disagree": 0}, "on_each_pair's_order": {"agree": 6, "disagree": 0}}, "all methods": {"on_each_member's_sign": {"agree": 3, "disagree": 1}, "on_each_pair's_order": {"agree": 5, "disagree": 1}}, "r²SCAN+rVV10 against rev-vdW-DF2": {"on_each_member's_sign": {"agree": 4, "disagree": 0}, "on_each_pair's_order": {"agree": 6, "disagree": 0}, "mean_difference": -0.0875, "mean_absolute_difference_as_percent_of_the_mean_size": 25.0, "mean_absolute_difference_in_changes_between_members_as_percent_of_their_mean_size": 26.9}, "optB88-vdW against rev-vdW-DF2": {"on_each_member's_sign": {"agree": 4, "disagree": 0}, "on_each_pair's_order": {"agree": 6, "disagree": 0}, "mean_difference": 0.0925, "mean_absolute_difference_as_percent_of_the_mean_size": 26.4, "mean_absolute_difference_in_changes_between_members_as_percent_of_their_mean_size": 5.2}, "RPBE against rev-vdW-DF2": {"on_each_member's_sign": {"agree": 3, "disagree": 1}, "on_each_pair's_order": {"agree": 5, "disagree": 1}, "mean_difference": 0.198, "mean_absolute_difference_as_percent_of_the_mean_size": 56.4, "mean_absolute_difference_in_changes_between_members_as_percent_of_their_mean_size": 50.0}}}, {"quantity": "the barrier, as the rise from the reactants to the highest of them, the top and the products, in eV", "methods_and_checks": ["Plane-wave PAW DFT. rev-vdW-DF2 made the structures and vibrations, from starts that learned potentials proposed, and r²SCAN+rVV10, optB88-vdW and RPBE are single points on those structures. optB88-vdW is close kin to rev-vdW-DF2, so their agreement shows little, and RPBE has no dispersion, so it binds large fragments too weakly. A star marks what is adsorbed. Each fragment is alone in its cell on a clean face, where a film that grows is crowded and rough. Energies are electronic, with no zero-point energy unless they say so. Against 15 barriers of small molecules on Ru, Rh, Ir and NiAl, derived from measurements (three are those of functionals that match molecular beams, one of them RPBE), the mean absolute error was 0.41 eV (46% of the mean size) in rev-vdW-DF2, 0.50 (55%) in r²SCAN+rVV10, 0.35 (39%) in optB88-vdW and 0.16 (18%) in RPBE. On average rev-vdW-DF2 put the 7 from the gas 0.56 eV (77%) too low, the 5 splittings on the surface 0.29 eV (31%) too low and the 3 recombinations 0.28 eV (22%) too high. In rev-vdW-DF2, 29 differences between them of over 0.2 eV (0.87 on average) were 58% off, and 86% had the right sign. So rev-vdW-DF2 missed our pass mark (0.2 eV and 25%, with differences under 50% off and 85% right in sign). RPBE met it. Trends between faces are barely tested. No measured case had a halogen, a precursor or a large ligand, or was on Mo or a silicide."], "members": [{"member": "Cu(111)", "note": "The minimum just before the top, with the reactants side by side, lies 0.19 eV below them apart, so the barrier from there is that much higher.", "rev-vdW-DF2": 0.1, "r²SCAN+rVV10": 0.03, "optB88-vdW": 0.13, "RPBE": 0.44}, {"member": "Mo(110)", "rev-vdW-DF2": 1.32, "r²SCAN+rVV10": 1.34, "optB88-vdW": 1.44, "RPBE": 1.42}, {"member": "Ru(0001)", "rev-vdW-DF2": 0.97, "r²SCAN+rVV10": 1.04, "optB88-vdW": 0.96, "RPBE": 0.78}, {"member": "W(110)", "rev-vdW-DF2": 1.31, "r²SCAN+rVV10": 1.36, "optB88-vdW": 1.4, "RPBE": 1.41}], "agreement": {"margin": 0.05, "all methods but RPBE": {"on_each_member's_sign": {"agree": 3, "disagree": 0, "too_close_to_tell": 1}, "on_each_pair's_order": {"agree": 5, "disagree": 0, "too_close_to_tell": 1}}, "all methods": {"on_each_member's_sign": {"agree": 3, "disagree": 0, "too_close_to_tell": 1}, "on_each_pair's_order": {"agree": 5, "disagree": 0, "too_close_to_tell": 1}}, "r²SCAN+rVV10 against rev-vdW-DF2": {"on_each_member's_sign": {"agree": 3, "disagree": 0, "too_close_to_tell": 1}, "on_each_pair's_order": {"agree": 5, "disagree": 0, "too_close_to_tell": 1}, "mean_difference": 0.0175, "mean_absolute_difference_as_percent_of_the_mean_size": 5.7, "mean_absolute_difference_in_changes_between_members_as_percent_of_their_mean_size": 11.3}, "optB88-vdW against rev-vdW-DF2": {"on_each_member's_sign": {"agree": 4, "disagree": 0}, "on_each_pair's_order": {"agree": 5, "disagree": 0, "too_close_to_tell": 1}, "mean_difference": 0.0575, "mean_absolute_difference_as_percent_of_the_mean_size": 6.8, "mean_absolute_difference_in_changes_between_members_as_percent_of_their_mean_size": 11.2}, "RPBE against rev-vdW-DF2": {"on_each_member's_sign": {"agree": 4, "disagree": 0}, "on_each_pair's_order": {"agree": 5, "disagree": 0, "too_close_to_tell": 1}, "mean_difference": 0.0875, "mean_absolute_difference_as_percent_of_the_mean_size": 19.7, "mean_absolute_difference_in_changes_between_members_as_percent_of_their_mean_size": 39.8}}}]}